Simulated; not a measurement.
{"formula": "YGa2Sn", "space_group": "P4/mmm", "property": "electric field gradients and quadrupole couplings", "method": {"name": "r²SCAN", "program": "dft", "known_error": "In our tests on 74 crystals, 83 quadrupole couplings of various elements lay typically 10% from the measured ones, and within 25% four times in five, though small ones can be far off."}, "notes": ["The gradients are for atoms at rest. Vzz is the tensor's principal value of largest size. A coupling is the size of eQVzz/h, for the isotope's tabulated quadrupole moment Q (Stone, IAEA, INDC(NDS)-0833, 2021).", "Spin–orbit coupling is left out, which can move the gradients at and beside Sn. In our tests it moved some heavy elements' by next to nothing, and Bi's in Bi₂Se₃ by over half.", "The remaining notes are on the crystal's structure and ground state.", "r²SCAN puts grey tin, the reference for Sn, about 0.1 eV per atom too far below white tin, the metal (against the real difference in Mehl et al., arXiv:2010.07168). So a metal's formation energy can be about 0.1 eV too high for each Sn atom, as our fit to measured intermetallics also finds, with a wide scatter. That changes its energy above the hull only where elemental Sn is a competing phase."], "caution": "Some of these results are doubtful; see the notes after them.", "structure": {"cell": {"a": 4.487, "c": 4.254}, "sites": [["Y", "1a", 0, 0, 0], ["Ga", "2e", 0, 0.5, 0.5], ["Sn", "1c", 0.5, 0.5, 0]], "relaxed_in": "r²SCAN", "starting_structure": "a calculated one from the Alexandria database"}, "values": {"sites": {"Y": {"Vzz_1e21_V_per_m2": -2.16, "asymmetry": 0.0}, "Ga": {"Vzz_1e21_V_per_m2": 6.55, "asymmetry": 0.25, "Vzz_axis": "at right angles to c", "isotope": "69Ga", "quadrupole_coupling_size_MHz": 27.1, "highest_NQR_line_MHz": 13.7}, "Sn": {"Vzz_1e21_V_per_m2": 16.1, "asymmetry": 0.0}}}, "ground_state": {"method": "r²SCAN", "program": "dft", "energy_above_hull_meV_per_atom": 97, "magnetic_order": "none"}, "notes_on_the_results": {"notes": ["By Löwdin's projections, Ga's p orbital along the axis of Vzz holds 0.56 electrons, and the two across it 0.72 each on average. These counts move charge from anions to cations, so they compare only between sites with like neighbours, and to about 0.03 electron. In our tests an imbalance of under 0.2 electron followed the gradient poorly.", "At Y and Sn, a coarser mesh of k-points may change the gradient by up to a quarter, or by 0.04 × 10²¹ V/m² where it is small."]}, "run_times": {"this_property": ["r²SCAN single point with electric field gradients (4 atoms, 11,700 k-points): 15 s on 16 vCPUs (AMD EPYC).", "r²SCAN single point with electric field gradients (4 atoms, 4,394 k-points): 19 s on 4 vCPUs (AMD EPYC).", "r²SCAN single point (4 atoms, 2,420 k-points): 16 s on 4 vCPUs (AMD EPYC).", "Together these used 6.3 vCPU-minutes."]}}